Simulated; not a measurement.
{"formula": "PbTe", "space_group": "Fm-3m", "property": "surface energy and band edges", "of": {"face": "(1 1 1)", "termination": "half a plane of Pb, with Te at 1.87 Å beneath it as cut"}, "method": {"name": "r²SCAN+rVV10 on a slab, with HSE06 for the band edges that are marked so", "program": "dft", "known_error": "In our tests on ten faces, ionisation energies were on average 0.4 eV off in HSE06 and 0.8 in r²SCAN, and up to 1.1 and 1.7 too low (MgO), and seven faces' affinities 0.3 and 0.4 eV off on average, and up to 0.9 and 1.2; the surface energy is untested."}, "notes": ["The cut leaves half of one plane on each side, and a face that ends in a whole plane can have very different values. The measurements needn't be of this ending.", "The cut breaks 16.4 Pb–Te (3.25 Å) bonds per nm², for the two new faces together.", "The slab is bare and stoichiometric. A learned potential (PET-OMat) chose its cut and starting positions, from which r²SCAN+rVV10 relaxed it, with its middle held. A reconstruction may have been missed.", "The remaining notes are on the crystal's structure and ground state.", "The ground state's two gaps alone don't show whether spin–orbit coupling has inverted the bands.", "Without spin–orbit coupling, the gap in r²SCAN+rVV10 of a compound of Pb, Bi or Po can be far wider than the real one, as it is in PbTe and Bi₂Te₃.", "With spin–orbit coupling a gap in r²SCAN+rVV10 is usually too narrow, unless the bands are inverted, so it needn't be nearer the real one than the gap without."], "caution": "Some of these results are doubtful; see the notes after them.", "structure": {"cell": {"a": 6.492}, "sites": [["Pb", "4a", 0, 0, 0], ["Te", "4b", 0.5, 0.5, 0.5]], "relaxed_in": "r²SCAN+rVV10", "starting_structure": "a measured one from the Crystallography Open Database", "slab": {"atoms": 24, "thickness_A": 22.5, "surface_cell": {"a": 4.59, "b": 7.95, "gamma": 90.0}}}, "values": {"surface_energy_J_per_m2": 0.48, "ionisation_energy_eV": 4.26, "electron_affinity_eV": 3.24, "ionisation_energy_hse06_eV": 4.31, "electron_affinity_hse06_eV": 3.16, "gap_at_face_eV": 1.02, "tensile_surface_stress_averaged_over_directions_N_per_m": 0.2, "outer_atoms_move_out_from_slab_middle_A": {"Pb": -0.42}}, "measured": ["The measured electron affinity is 4.6 ± 0.3 eV, by photoemission (Spicer and Lapeyre, Physical Review, 1965).", "A measured value depends on the face, and on how clean and flat the surface was.", "Measured on PbTe (Fm-3m): electron affinity 4.6 eV.", "Measured on PbTe (cubic, Fm-3m): electron affinity 4.6 eV (298 K).", "Measured on PbTe (Fm-3m): ionisation energy 5 eV (sum of gap and electron affinity).", "Measured on PbTe (Fm-3m): ionisation energy 4.9 eV (photoemission threshold).", "Measured on PbTe (Fm-3m): ionisation energy 5 eV (photoemission threshold)."], "ground_state": {"method": "r²SCAN+rVV10", "program": "dft", "energy_above_hull_meV_per_atom": 0, "magnetic_order": "none"}, "notes_on_the_results": {"notes": ["The values leave out spin–orbit coupling, which takes the crystal's gap from 1.02 to 0.09 eV, and can move both band edges. If it inverts the bands, the real face may have states that cross the gap.", "Another cut of this face gives 0.6 J/m²."]}, "run_times": {"this_property": ["The learned potential PET-OMat, screening and relaxations of candidate slabs, 3 runs (at most 128 atoms): from 19 s (1 face) to 57 s (8 faces) on 16 vCPUs, summing to 1.7 min.", "r²SCAN+rVV10 relaxation in a fixed cell, 2 runs (16 k-points, cell with vacuum): 33 s (10 atoms, 4 steps) and 47 s (14 atoms, 3 steps) on 4 vCPUs (AMD EPYC).", "r²SCAN+rVV10 relaxation in a fixed cell, 8 runs (cell with vacuum): from 39 s (16 atoms, 12 k-points, 4 steps) to 12 min (60 atoms, 6 k-points, 4 steps) on 16 vCPUs (AMD EPYC), summing to 23 min.", "r²SCAN+rVV10 single point, 12 runs: from 3 s (2 atoms, 200 k-points) to 42 s (22 atoms, 4 k-points, cell with vacuum) on 4 vCPUs (AMD EPYC), summing to 3.5 min.", "r²SCAN+rVV10 single point, 7 runs (cell with vacuum): from 31 s (44 atoms, 2 k-points) to 4.0 min (60 atoms, 8 k-points) on 16 vCPUs, summing to 9.7 min.", "r²SCAN+rVV10 single point with band energies, 5 runs (cell with vacuum): from 10 s (14 atoms, 25 k-points, bands at 17 k-points) to 5.8 min (60 atoms, 8 k-points, bands at 14 k-points) on 16 vCPUs, summing to 11 min.", "r²SCAN+rVV10 single point with band energies, 2 runs (2 atoms, bands at 1 k-point): 2 s (6×6×6 k-mesh) and 2 s (5×5×5 k-mesh) on 4 vCPUs (AMD EPYC).", "HSE06 single point with band energies (2 atoms, 6×6×6 k-mesh, bands at 1 k-point): 7 s on 16 vCPUs (Intel Xeon).", "HSE06 single point, 4 runs (cell with vacuum): from 38 s (10 atoms, 9 k-points) to 8.3 min (22 atoms, 4 k-points) on 16 vCPUs (AMD EPYC), summing to 15 min.", "HSE06 single point (44 atoms, 2 k-points, cell with vacuum): 11 min on 32 vCPUs (AMD EPYC).", "Together these used 22 vCPU-hours.", "These runs were for 5 cuts of its faces together."]}}